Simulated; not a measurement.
{"material": "amorphous SiO₂/largely crystalline HfO₂ with an oxide layer of 75% Ho and 25% Nb", "family": "dipole layers between amorphous silica and largely crystalline hafnia", "design": {"dopant": "Nb", "codopant": "Ho", "share": 75}, "added_cations_1e14_per_cm2": {"Ho": 5.44, "Nb": 1.81}, "method": "Learned potentials made this structure. NEP89 quenched the two films, and PET-MAD relaxed them, and then, with every mass set to 25 u, melted the middle of the stack at 5000 K, held it at 3200 K for 4.5 ps, cooled it to 1400 K in 9 ps and then to 100 K, and relaxed it. r²SCAN in our DFT code at 500 eV (PAW, Γ point, dipole correction) then relaxed it for up to 12 steps, towards 0.12 eV/Å. Atoms tagged 0 stayed where the potentials put them, and those tagged 2 moved as one body. The undoped stacks' and crystalline oxides' values were calculated beforehand in our DFT code, with the same PAW files. A threshold shift is the vacuum step of a blank, which is the same stack with a layer of HfO₂, less this stack's. The learned potential is poor for open 4f shells, so it melted Y in place of Ho, and only the DFT relaxation tells the two apart. There Ho is trivalent, with its 4f electrons held in the core, so their levels are left out of the gap.", "check_against_measurements": "This method missed its check: for six elements, differences between mean shifts were 0.32 V off, where 0.25 was allowed and predicting no change gives 0.44. That supports a large change's direction, and not its size. The other quantities are unchecked. No measured shift was compared for Ho. No measured shift was compared for Nb.", "limits": "There is no silicon channel, gate metal or fixed charge, and the layer was put at the interface by hand. The potentials have no explicit long-range electrostatics. PET-MAD's energies favour large dipoles more than r²SCAN's do, so it probably exaggerates differences between layers. The slab's free faces can set its gap. The melt's height is fixed by an assumed volume for each oxide, which the added thickness mostly repeats.", "note": "This is one small glass. Its step scatters from glass to glass by 0.6 to 1.2 V, depending on the layer, so only the mean of many is a prediction. A state's shares are as our DFT code divides it among the atoms, and another division would give other shares.", "caution": "Some of these results are doubtful; see the notes after them.", "zero_of_the_shifts": "The blank only adds HfO₂ to HfO₂, which should shift nothing, yet its vacuum step lies 0.26 ± 0.05 V from that of the stack with no layer, for an unknown cause. So the zero of these shifts is unsure by about that much, and those from the blank were mostly more negative than the measured ones.", "threshold_shift_of_all_cells_V": {"mean": -0.393, "standard_error": 0.077, "cells": 127, "mean_from_the_stack_with_no_layer": -0.137}, "r2SCAN": {"vacuum_step_hafnia_less_silica_eV": 1.216, "slab_gap_eV": 2.968, "highest_filled_state_shares": {"O": 0.95, "Si": 0.0, "Hf": 0.05, "Ho": 0.0, "Nb": 0.0}, "lowest_empty_state_shares": {"O": 0.74, "Si": 0.23, "Hf": 0.01, "Ho": 0.02, "Nb": 0.0}, "threshold_shift_V": -2.511, "largest_force_left_eV_per_angstrom": 0.076, "dopants": {"Ho": {"effective_coordination_number": 5.07, "oxygen_bond_angstrom": 2.247, "share_of_its_oxygens_on_Si": 0.56, "share_of_its_oxygens_on_Hf": 0.52}, "Nb": {"effective_coordination_number": 4.49, "oxygen_bond_angstrom": 1.907, "share_of_its_oxygens_on_Si": 0.0, "share_of_its_oxygens_on_Hf": 0.9}}, "Si_O_Si_bridges": 41, "oxygens_on_one_Si": 14, "O_O_bonds": 0}, "structure_from_the_learned_potentials": {"cell_angstrom": [10.5, 10.5, 29.0], "elements": "O O Si O O O O Si O O O Si O O O Si O Si Si O O O O O O O Si O Si Si O O O Si O O Si O Si O Si O O O O Si O O Si O Si O O O O Si O O Si O O Si Si O O Si Si O Si Si O O O O Hf O O O O O O O O O Hf Hf O Hf Hf O O Hf O Hf O O O Hf O Hf Hf O O O O O O Hf Hf O O O Hf Hf O O Hf O Hf O O Hf O O O Hf O O O O Hf Hf O Hf O O O Hf O O O O Hf Hf O Ho O O O O O Ho Ho Ho O O Ho Nb Nb O O O O O O Ho", "tags": "1000100110000110010010110010011010101111100110011111001110000100111100112212111222122212111221121121212122212211121212112222122111122211211121211111111111111111111111", "positions_angstrom": [[6.454, 9.147, 9.836], [10.329, 9.98, 5.294], [3.38, 1.358, 5.998], [6.757, 5.049, 8.191], [0.639, 9.253, 9.834], [6.169, 8.656, 5.494], [4.841, 9.188, 7.677], [3.67, 7.21, 10.464], [4.264, 2.941, 12.68], [3.032, 5.545, 5.069], [8.821, 7.913, 5.37], [7.364, 7.682, 6.038], [7.902, 3.769, 6.222], [8.038, 7.122, 10.004], [3.201, 2.105, 10.334], [0.332, 0.782, 6.113], [10.494, 8.426, 7.403], [4.142, 2.061, 9.029], [10.331, 9.633, 8.492], [9.469, 2.91, 8.219], [8.897, 4.624, 10.001], [4.723, 3.605, 8.819], [4.413, 6.167, 9.399], [5.137, 0.768, 9.381], [10.488, 4.592, 6.514], [1.016, 7.548, 5.104], [10.122, 3.702, 9.524], [3.54, 8.05, 5.732], [9.413, 3.357, 6.658], [7.92, 5.657, 10.674], [1.587, 4.596, 12.598], [0.295, 0.471, 7.716], [0.219, 2.944, 10.818], [10.304, 8.426, 5.772], [3.447, 4.89, 14.521], [1.853, 0.997, 5.677], [1.057, 8.288, 11.088], [8.269, 5.854, 12.229], [3.43, 1.747, 11.939], [7.313, 0.963, 13.334], [0.772, 3.151, 12.368], [9.912, 2.078, 5.79], [6.963, 6.157, 5.734], [6.356, 5.032, 10.675], [0.846, 4.629, 8.98], [3.625, 4.202, 5.836], [1.872, 6.428, 7.235], [2.045, 7.113, 10.468], [7.73, 8.414, 9.097], [3.962, 8.779, 10.029], [5.496, 4.958, 9.241], [10.061, 3.113, 13.399], [3.558, 1.579, 7.604], [3.666, 2.724, 5.146], [5.188, 1.311, 14.853], [5.019, 9.653, 9.187], [4.152, 0.315, 12.189], [4.324, 0.111, 5.53], [2.386, 6.914, 5.751], [5.187, 4.408, 6.203], [7.48, 7.823, 7.637], [9.018, 7.232, 12.83], [4.714, 9.126, 6.075], [2.556, 3.998, 7.059], [10.281, 7.595, 11.863], [1.967, 5.428, 13.976], [6.614, 1.997, 14.345], [1.922, 1.97, 12.633], [6.7, 4.818, 6.58], [1.29, 4.928, 7.471], [10.309, 10.125, 15.532], [8.783, 9.631, 9.003], [6.335, 5.74, 23.866], [1.085, 8.494, 22.106], [5.042, 9.904, 16.122], [1.077, 5.767, 21.914], [7.159, 9.796, 15.759], [2.144, 1.358, 16.121], [0.962, 4.447, 18.034], [4.589, 8.496, 22.094], [4.587, 0.521, 21.909], [6.335, 0.49, 23.862], [9.117, 5.264, 17.167], [2.832, 5.742, 23.86], [9.838, 9.614, 22.403], [8.083, 1.777, 23.499], [2.902, 4.626, 20.264], [8.084, 7.026, 23.496], [1.17, 0.524, 19.837], [3.801, 9.812, 17.772], [1.086, 7.122, 19.008], [4.585, 1.779, 23.493], [4.584, 3.245, 22.104], [4.566, 0.598, 19.502], [6.393, 4.884, 20.32], [9.835, 8.179, 23.931], [8.495, 0.039, 18.091], [8.123, 9.346, 19.615], [6.333, 8.182, 23.918], [4.606, 5.565, 19.671], [4.585, 7.031, 23.488], [4.385, 7.449, 19.615], [6.333, 2.931, 23.927], [2.819, 1.519, 19.593], [1.081, 3.242, 22.103], [9.832, 5.737, 23.866], [8.091, 8.491, 22.106], [3.323, 8.604, 13.367], [9.83, 4.361, 22.396], [9.831, 2.929, 23.924], [8.069, 7.448, 19.043], [1.071, 10.081, 18.073], [7.898, 5.491, 19.149], [2.831, 4.362, 22.396], [3.165, 9.713, 15.024], [2.838, 8.181, 23.917], [2.858, 8.201, 18.595], [9.838, 0.489, 23.875], [4.778, 5.784, 16.409], [5.269, 7.858, 16.372], [2.832, 2.93, 23.923], [2.838, 9.614, 22.392], [8.09, 0.515, 21.918], [4.586, 5.766, 21.91], [9.933, 9.719, 20.332], [1.083, 1.778, 23.495], [2.839, 0.49, 23.86], [5.281, 2.482, 19.4], [5.339, 8.866, 13.841], [6.275, 9.876, 20.191], [6.108, 2.769, 17.697], [6.335, 4.362, 22.398], [8.081, 3.238, 22.103], [1.082, 7.028, 23.495], [9.699, 4.732, 20.013], [3.319, 6.083, 17.747], [8.082, 5.765, 21.914], [1.123, 5.392, 19.837], [6.025, 5.346, 17.94], [2.73, 9.53, 20.215], [1.08, 0.519, 21.914], [9.821, 2.467, 16.459], [6.341, 9.614, 22.392], [8.654, 0.518, 16.266], [6.006, 5.901, 14.726], [9.042, 4.168, 14.91], [1.9, 9.168, 12.123], [2.206, 7.022, 13.868], [9.149, 6.755, 14.388], [7.886, 8.399, 12.822], [1.845, 8.151, 16.637], [6.308, 9.966, 12.301], [5.28, 4.899, 12.971], [7.06, 7.769, 14.915], [5.68, 0.814, 17.549], [6.782, 3.516, 13.789], [0.609, 6.359, 16.823], [9.873, 3.321, 18.108], [1.537, 10.096, 16.281], [4.742, 3.634, 16.467], [7.457, 2.186, 15.781], [7.943, 3.362, 18.436], [10.455, 2.078, 19.303], [0.842, 5.044, 15.086], [4.264, 6.999, 11.962], [3.432, 2.624, 15.01]]}, "structure_after_r2SCAN": {"cell_angstrom": [10.5, 10.5, 29.0], "elements": "O O Si O O O O Si O O O Si O O O Si O Si Si O O O O O O O Si O Si Si O O O Si O O Si O Si O Si O O O O Si O O Si O Si O O O O Si O O Si O O Si Si O O Si Si O Si Si O O O O Hf O O O O O O O O O Hf Hf O Hf Hf O O Hf O Hf O O O Hf O Hf Hf O O O O O O Hf Hf O O O Hf Hf O O Hf O Hf O O Hf O O O Hf O O O O Hf Hf O Hf O O O Hf O O O O Hf Hf O Ho O O O O O Ho Ho Ho O O Ho Nb Nb O O O O O O Ho", "tags": "1000100110000110010010110010011010101111100110011111001110000100111100112212111222122212111221121121212122212211121212112222122111122211211121211111111111111111111111", "positions_angstrom": [[6.46, 9.157, 9.81], [10.329, 9.98, 5.294], [3.38, 1.358, 5.998], [6.757, 5.049, 8.191], [0.674, 9.271, 9.789], [6.169, 8.656, 5.494], [4.841, 9.188, 7.677], [3.694, 7.239, 10.408], [4.281, 3.046, 12.502], [3.032, 5.545, 5.069], [8.821, 7.913, 5.37], [7.364, 7.682, 6.038], [7.902, 3.769, 6.222], [8.067, 7.118, 9.98], [3.144, 2.086, 10.26], [0.332, 0.782, 6.113], [10.494, 8.426, 7.403], [4.148, 2.066, 9.019], [10.331, 9.633, 8.492], [9.469, 2.91, 8.219], [8.895, 4.614, 10.037], [4.723, 3.605, 8.819], [4.422, 6.186, 9.331], [5.176, 0.796, 9.349], [10.488, 4.592, 6.514], [1.016, 7.548, 5.104], [10.116, 3.707, 9.524], [3.54, 8.05, 5.732], [9.413, 3.357, 6.658], [7.944, 5.679, 10.708], [1.562, 4.674, 12.427], [0.295, 0.471, 7.716], [0.239, 2.904, 10.761], [10.304, 8.426, 5.772], [3.405, 5.01, 14.318], [1.853, 0.997, 5.677], [1.1, 8.342, 11.061], [8.326, 5.948, 12.242], [3.43, 1.815, 11.871], [7.344, 1.179, 13.135], [0.773, 3.207, 12.306], [9.912, 2.078, 5.79], [6.963, 6.157, 5.734], [6.37, 5.079, 10.666], [0.822, 4.656, 8.972], [3.625, 4.202, 5.836], [1.872, 6.428, 7.235], [2.072, 7.152, 10.442], [7.737, 8.411, 9.1], [3.957, 8.819, 9.996], [5.503, 4.966, 9.244], [10.049, 3.202, 13.308], [3.558, 1.579, 7.604], [3.666, 2.724, 5.146], [5.193, 1.493, 14.625], [5.031, 9.679, 9.179], [4.17, 0.387, 12.094], [4.324, 0.111, 5.53], [2.386, 6.914, 5.751], [5.187, 4.408, 6.203], [7.48, 7.823, 7.637], [9.039, 7.385, 12.783], [4.714, 9.126, 6.075], [2.556, 3.998, 7.059], [10.315, 7.666, 11.814], [1.939, 5.565, 13.777], [6.615, 2.197, 14.146], [1.949, 2.057, 12.608], [6.7, 4.818, 6.58], [1.29, 4.928, 7.471], [10.28, 10.336, 15.256], [8.785, 9.63, 8.992], [6.257, 5.997, 23.588], [1.007, 8.751, 21.827], [5.039, 10.118, 15.939], [0.999, 6.023, 21.636], [7.149, 10.003, 15.53], [2.125, 1.555, 15.888], [0.874, 4.733, 17.762], [4.511, 8.753, 21.815], [4.51, 0.778, 21.63], [6.258, 0.747, 23.583], [9.033, 5.475, 16.89], [2.755, 5.998, 23.582], [9.76, 9.871, 22.125], [8.006, 2.034, 23.22], [2.81, 4.894, 19.983], [8.006, 7.283, 23.217], [1.093, 0.753, 19.569], [3.728, 10.028, 17.509], [0.994, 7.384, 18.702], [4.507, 2.036, 23.214], [4.506, 3.502, 21.825], [4.476, 0.829, 19.276], [6.314, 5.122, 20.059], [9.757, 8.436, 23.652], [8.456, 0.281, 17.84], [8.049, 9.596, 19.374], [6.255, 8.438, 23.639], [4.523, 5.805, 19.435], [4.507, 7.288, 23.209], [4.289, 7.684, 19.357], [6.255, 3.188, 23.649], [2.732, 1.756, 19.277], [1.003, 3.499, 21.824], [9.754, 5.994, 23.588], [8.013, 8.748, 21.827], [3.378, 8.766, 13.243], [9.752, 4.618, 22.117], [9.754, 3.186, 23.645], [8.003, 7.699, 18.783], [0.995, 10.293, 17.801], [7.829, 5.74, 18.939], [2.754, 4.619, 22.117], [3.187, 9.924, 14.819], [2.76, 8.437, 23.638], [2.78, 8.427, 18.324], [9.76, 0.745, 23.596], [4.734, 5.988, 16.217], [5.254, 8.072, 16.184], [2.755, 3.187, 23.644], [2.76, 9.87, 22.113], [8.013, 0.772, 21.639], [4.508, 6.023, 21.632], [9.864, 9.962, 20.056], [1.005, 2.034, 23.216], [2.762, 0.746, 23.581], [5.219, 2.71, 19.186], [5.38, 9.005, 13.669], [6.194, 10.114, 19.916], [6.078, 2.983, 17.512], [6.257, 4.619, 22.119], [8.004, 3.494, 21.825], [1.004, 7.285, 23.216], [9.636, 4.985, 19.751], [3.245, 6.312, 17.485], [8.004, 6.022, 21.635], [1.044, 5.676, 19.565], [5.976, 5.592, 17.711], [2.655, 9.771, 19.936], [1.003, 0.776, 21.635], [9.775, 2.701, 16.238], [6.264, 9.871, 22.114], [8.652, 0.741, 16.024], [5.968, 6.103, 14.542], [8.99, 4.346, 14.746], [1.919, 9.307, 12.025], [2.232, 7.149, 13.636], [9.165, 7.008, 14.358], [7.899, 8.534, 12.68], [1.791, 8.357, 16.336], [6.371, 10.124, 12.206], [5.222, 5.046, 12.871], [7.037, 7.949, 14.8], [5.621, 1.038, 17.334], [6.786, 3.715, 13.598], [0.484, 6.607, 16.544], [9.814, 3.575, 17.886], [1.499, 10.303, 16.03], [4.726, 3.835, 16.253], [7.423, 2.394, 15.585], [7.89, 3.612, 18.224], [10.392, 2.326, 19.068], [0.777, 5.245, 14.858], [4.346, 7.027, 11.862], [3.454, 2.788, 14.848]]}, "notes_on_the_results": {"known_limit": "Where our DFT code holds a lanthanide's 4f shell in the core, it uses pslibrary's PAW files with an added f projector. That projector was set by agreement with VASP, so a repeat in VASP isn't wholly independent. "}, "run_times": ["melt and quench of 2 cells with the learned potential PET-MAD, 64 runs (166 atoms): 2,017 to 4,886 s each on 4 vCPUs (AMD EPYC, Intel Xeon).", "r²SCAN relaxation in our DFT code, 128 runs (166 atoms): 128 to 1,450 s each on 16 vCPUs (AMD EPYC, Intel Xeon).", "HSE06 single point in our DFT code, 4 runs (166 atoms): 413 to 630 s each on 16 vCPUs (AMD EPYC)."]}